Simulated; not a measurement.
{"formula": "MgRh2Si", "space_group": "P4/mmm", "property": "orbital make-up of the electronic states", "method": {"name": "r²SCAN, with Löwdin's projections of the states", "program": "our DFT code", "known_error": "In our tests on 61 crystals, our DFT code and VASP agreed within 0.05 eV on a centre and 1 point on a share nine times in ten, but another choice of orbitals often changes a share by 10 to 60% of itself, and typically moves a centre by 0.1 eV, or by 0.3 for an early metal's d and 0.7 for a metal's p."}, "notes": ["Our DFT code projects the states on free atoms' orbitals, made orthogonal by Löwdin's method, and our own script averages over energy, so counts and shares are approximate.", "A shell's centre is the mean energy of the middle 80% of its filled states, over all its element's atoms, and its marks are the means around their 10% and 90% points. Its count includes its share of the bonds, so a formally empty shell has one too.", "Energies are from the Fermi level, and states are counted down to −12 eV, or −17 for Si 3p. A shell may have gaps between its marks, so its centre is a mean and needn't be a level. Weight in a distant band can pull a mark far out, and the centre too.", "Densities of states are of both spins, and are converged to about 5%, except beside narrow peaks and in dips. Those at the Fermi level are averaged over about 0.1 eV, so beside a steep edge they take in its tail.", "The rest of the states lies in shells that aren't named, such as most elements' outer s, or in no orbital, as between the atoms. Most metals' empty p shells aren't projected on, so their neighbours' counts and shares take in part of that weight."], "structure": {"cell": {"a": 2.927, "c": 6.369}, "sites": [["Mg", "1a", 0, 0, 0], ["Rh", "2h", 0.5, 0.5, 0.2825], ["Si", "1b", 0, 0, 0.5]], "relaxed_in": "r²SCAN", "starting_structure": "a calculated one from the Open Quantum Materials Database"}, "values": {"filled_shells": {"Rh 4d": {"electrons_per_atom": 8.6, "centre_eV": -3.24, "lower_mark_eV": -5.8, "upper_mark_eV": -1.5}, "Si 3p": {"electrons_per_atom": 2.7, "centre_eV": -5.21, "lower_mark_eV": -8.4, "upper_mark_eV": -1.7}}, "states_at_the_fermi_level_per_eV_per_atom": 0.38, "mean_states_per_eV_per_atom_in_ranges_from_the_fermi_level": {"−1.5 to 0 eV": 0.32, "−0.3 to 0 eV": 0.32, "0 to 0.3 eV": 0.37, "0 to 1.5 eV": 0.38}, "shares_at_the_fermi_level_percent": {"Rh 4d": 63, "Si 3p": 15, "the rest": 21}, "states_at_the_fermi_level_per_eV_per_atom_of_its_element": {"Rh 4d": 0.48, "Si 3p": 0.23}}, "ground_state": {"method": "r²SCAN", "program": "our DFT code", "energy_above_hull_meV_per_atom": 9, "magnetic_order": "none"}, "notes_on_the_results": {"notes": ["Within 1.5 eV of the Fermi level the density of states, per eV and atom and averaged over about 0.1 eV, is highest (1.07) at the lower end of that range. Within 1.5 eV of the Fermi level it is lowest (0.18) at −0.45 eV.", "The remaining notes are on the crystal's structure and ground state.", "The crystal lies 9 meV per atom above another structure of this formula, one from the Materials Project in space group Fm-3m."]}, "run_times": {"this_property": ["Our DFT code, r²SCAN single point with density of states (4 atoms, 864 k-points, 5,324-point k-mesh for the density of states): 19 s on 4 vCPUs (AMD EPYC)."]}}